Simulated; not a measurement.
{"formula": "Co5NiPt2", "space_group": "Pbam", "property": "relaxed structure and formation energy", "method": {"name": "r²SCAN", "program": "dft", "known_error": "On magnetic metals in our tests, it missed measured formation enthalpies by 0.08 eV per atom and volumes by 2% on average. Its competing phases and elements may have used any of our builds. Put on one zero, their energies agreed within 0.13 meV per atom in nine of ten, but about one magnetic run in fifty ended in another state."}, "notes": ["A learned potential took the relaxation's first steps, and DFT finished it. No distortion of lower symmetry was looked for, except any that an order of spins or orbitals brings, so the crystal may be unstable against one.", "The values with spin–orbit coupling rest on a further run, with no atom moved and the spins started along c. All the others leave it out.", "The hull is built from a list of measured and predicted phases of these elements, in the same method. Most of those were relaxed by a learned potential and then loosely by DFT, which in a few left the potential's cell as it was.", "In our tests the cohesive energies of 22 transition metals missed by 0.4 eV per atom on average, and a compound carries its elements' errors in proportion.", "The states at the Fermi level are averaged over about 0.1 eV.", "A label such as Co1 counts that element's sites, in the structure's order.", "The formation energy is relative to ferromagnetic fcc Co (lower in r²SCAN than its usual form), ferromagnetic fcc Ni and fcc Pt.", "Our list of phases has no other structure of this formula, so none was compared.", "r²SCAN puts the magnetic metals Cr, Fe and Co too low in energy beside many of their compounds, so one that has been made can seem unstable, most of all where that element is among its competing phases. In our tests, the formation energies of CoSb, Co₂P, Zr₂Co, HfCo₂, FeGe, FeSi and Cr₃Si lay about 0.1 to 0.2 eV per atom above measured ones, but those of Pt's alloys with Cr or Fe (CrPt₃, FePt, FePt₃ and Fe₃Pt) lay about as far below.", "r²SCAN can give a metal moments that are too large, or that the real one lacks, and can choose the wrong order."], "structure": {"cell": {"a": 5.169, "b": 10.349, "c": 3.615}, "sites": [["Co", "2a", 0, 0, 0], ["Co", "4g", 0.0032, 0.247, 0], ["Co", "4h", 0.2437, 0.8736, 0.5], ["Ni", "2c", 0, 0.5, 0], ["Pt", "4h", 0.2423, 0.6231, 0.5]], "relaxed_in": "r²SCAN", "before_relaxation": {"source": "a calculated one from the Alexandria database", "space_group": "Pbam", "cell": {"a": 5.178, "b": 10.359, "c": 3.674}, "sites": [["Co", "2a", 0, 0, 0], ["Co", "4g", 0.0002, 0.2468, 0], ["Co", "4h", 0.2459, 0.8743, 0.5], ["Ni", "2c", 0, 0.5, 0], ["Pt", "4h", 0.2464, 0.6244, 0.5]]}}, "values": {"formation_energy_eV_per_atom": -0.081, "energy_above_hull_meV_per_atom": 36, "cohesive_energy_eV_per_atom": 5.04, "band_gap_eV": 0.0, "states_at_fermi_level_per_eV_per_atom": 0.86, "unenhanced_sommerfeld_coefficient_mJ_per_K2_per_mol_of_atoms": 2.03, "density_g_per_cm3": 12.77, "volume_Å3_per_atom": 12.09, "magnetic_order": "ferromagnetic", "kind_of_order_is_decided_in_this_method": true, "net_moment_μB_per_formula_unit": 11.31, "formation_energy_with_spin_orbit_eV_per_atom": -0.077, "band_gap_with_spin_orbit_eV": 0.0, "states_at_fermi_level_with_spin_orbit_per_eV_per_atom": 0.91, "dimensions_of_bonding": 3, "is_polar": false, "nearest_neighbours_Å": {"Co–Co": 2.54, "Ni–Pt": 2.54}, "neighbours": {"Co1": "6 Co at 2.56 Å, 4 Pt at 2.58 Å and 2 Ni at 2.58 Å [cuboctahedron]", "Co2": "7 Co (2 at 2.54, 1 at 2.56 and 4 at 2.59 Å), 4 Pt (2 at 2.58 and 2 at 2.59 Å) and 1 Ni at 2.62 Å [cuboctahedron]", "Co3": "6 Co (2 at 2.54, 2 at 2.56 and 2 at 2.59 Å), 4 Pt (2 at 2.58 and 2 at 2.59 Å) and 2 Ni at 2.60 Å [cuboctahedron]", "Ni": "4 Pt at 2.54 Å and 8 Co (2 at 2.58, 4 at 2.60 and 2 at 2.62 Å) [cuboctahedron]", "Pt": "2 Ni at 2.54 Å and 10 Co (6 at 2.58 and 4 at 2.59 Å) [cuboctahedron]"}, "shortest_distances_of_other_pairs_Å": {"Pt–Pt": 3.57, "Ni–Ni": 3.62}, "lowest_mixture_of_other_formulas": [{"formula": "Co3Pt", "space_group": "P6_3/mmc", "share_of_atoms": 0.5, "formation_energy_eV_per_atom": -0.117, "structure_is_from": "the Materials Project"}, {"formula": "Co2NiPt", "space_group": "Cmcm", "share_of_atoms": 0.5, "formation_energy_eV_per_atom": -0.117, "structure_is_from": "our own calculations"}], "energy_above_that_mixture_meV_per_atom": 36}, "run_times": {"relaxation_and_ground_state": ["The learned potential PET-OMat, first guess at the structure, which DFT may not use (16 atoms): 9 s on 4 vCPUs (AMD EPYC).", "r²SCAN single point, 2 runs (16 atoms): 15 s (180 k-points, light settings) and 62 s (60 k-points, spin-polarised) on 4 vCPUs.", "r²SCAN single point, 41 runs (spin-polarised): from 9 s (16 atoms, 180 k-points, light settings) to 3.8 min (32 atoms, 96 k-points, light settings) on 16 vCPUs, summing to 34 min.", "r²SCAN relaxation, 5 runs (16 atoms, spin-polarised): from 32 s (210 k-points, 6 steps) to 81 s (448 k-points, 9 steps) on 16 vCPUs, summing to 4.1 min.", "r²SCAN single point with band energies (16 atoms, 448 k-points, bands at 228 k-points, spin-polarised): 66 s on 16 vCPUs (Intel Xeon).", "r²SCAN single point with density of states (16 atoms, 96 k-points, 768-point k-mesh for the density of states, spin-polarised): 30 s on 16 vCPUs (AMD EPYC).", "r²SCAN+SOC single point with density of states (16 atoms, 96 k-points, 768-point k-mesh for the density of states): 3.9 min on 16 vCPUs (Intel Xeon).", "Together these used 12 vCPU-hours."]}}